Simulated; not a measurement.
{"formula": "Rb5InPb8", "space_group": "R-3m", "property": "effective masses", "method": {"name": "r²SCAN without spin–orbit coupling or phonons, as the bare bands' conductivity masses, averaged over each edge's carriers at 300 K", "program": "The DFT code and BoltzTraP2 26.3.1", "known_error": "In our tests against HSE06 with spin–orbit coupling, r²SCAN's mean masses were 8% off for the electrons of 12 semiconductors and 13% off for the holes of nine, which were mostly too light."}, "notes": ["A carrier's mass is the harmonic mean over directions.", "The distance to the next band is the least at one k-point, among the states within 0.1 eV of the edge.", "Spin–orbit coupling on its heavy atoms can change the masses markedly.", "Coordinates of k are in the reciprocal axes of the conventional cell.", "The remaining notes are on the crystal's structure and ground state.", "Without spin–orbit coupling, the gap in r²SCAN of a compound of Pb, Bi or Po can be far wider than the real one, as it is in PbTe and Bi₂Te₃."], "values": {"electron_mass_mₑ": 0.28, "electron_masses_by_direction_mₑ": {"in the ab plane": 0.2, "along c": 1.7}, "electron_density_of_states_mass_mₑ": 0.82, "effective_density_of_conduction_states_at_300_K_per_cm3": 1.9e+19, "conduction_bottom_at": "zone-boundary point k = (0.5, 0, 0.5)", "distance_to_the_next_conduction_band_eV": 0.07, "hole_mass_mₑ": 0.21, "hole_masses_by_direction_mₑ": {"in the ab plane": 0.14, "along c": 7.7}, "hole_density_of_states_mass_mₑ": 0.79, "effective_density_of_valence_states_at_300_K_per_cm3": 1.8e+19, "valence_top_at": "zone-boundary point k = (0, 0.5, 1)", "distance_to_the_next_valence_band_eV": 0.36}, "structure": {"cell": {"a": 7.095, "c": 38.79}, "sites": [["Rb", "3a", 0, 0, 0], ["Rb", "6c", 0, 0, 0.181], ["Rb", "6c", 0, 0, 0.2798], ["In", "3b", 0, 0, 0.5], ["Pb", "6c", 0, 0, 0.3747], ["Pb", "18h", 0.157, 0.843, 0.5645]], "relaxed_in": "r²SCAN", "starting_structure": "a calculated one from the Materials Cloud three-dimensional crystals database, as copied in the data set Massive Atomic Diversity"}, "ground_state": {"method": "r²SCAN", "program": "dft", "energy_above_hull_meV_per_atom": 0, "magnetic_order": "none"}, "run_times": {"this_property": ["r²SCAN single point with band energies (14 atoms, 49 k-points, bands at 16 k-points): 19 s on 4 vCPUs (AMD EPYC).", "r²SCAN single point with band energies, 5 runs (14 atoms, 49 k-points): from 17 s (bands at 106 k-points) to 42 s (bands at 320 k-points) on 16 vCPUs (AMD EPYC), summing to 2.7 min.", "BoltzTraP2, band interpolation and Boltzmann transport (14 atoms, 6 bands, 617 irreducible k-points): 9 s on 4 vCPUs (AMD EPYC).", "Together these used 45 vCPU-minutes."]}}